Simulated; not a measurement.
{"film": "amorphous In–Ga oxide (In:Ga = 1:5)", "defect": "one or two trapped holes", "series": "Trapped holes in amorphous In–Ga oxide (In:Ga = 1:5), from site to site", "method": "Plane-wave PAW DFT in our DFT code, at the one k-point (¼, ¼, ¼) and at the film's own fixed lattice. r²SCAN found the structures, with the middle of a smooth cutoff at 330 eV in the searches and then at 540 eV. HSE06, DD-PBE0 and HISS are single points at those structures, at 510 eV. DD-PBE0 has 1/ε∞ = 0.298 of exact exchange, by the film's calculated ε∞, and HISS is a double range-separated hybrid. An even number of electrons was relaxed without spin, and then tested for a lower magnetic state in r²SCAN, but not in the hybrids. \"HSE06, relaxed\" is no single point, but has each structure converged again in HSE06. At each charge DFT relaxed starting structures about the site. Where a first round of those gave a form of the wanted sort, with an even number of electrons, a learned potential proposed more. The lowest form of that sort was taken, which needn't be the lowest in the cell. Where hops were searched, it then settled, step by step, into any lower minimum that it reaches with its charge kept, either over less than 0.2 eV or, if that minimum is no hop away, by a way no higher than its lowest hop. The film wasn't annealed about it. No atom comes or goes, and charge 0 is the perfect film. At +2 two O are bonded, as a peroxide. The first starts lay within about 3.5 Å of the chosen O, and were followed wherever they relaxed to. At +1 one hole is trapped, within 4.2 Å of the chosen O, and may lie on other atoms. A single hole counts as trapped if two atoms have at least 0.45 of its spin in r²SCAN, by Hirshfeld's moments. r²SCAN tends to spread a hole, and to distort the film too little about it. It may find none where a hybrid would, and the hybrids' single points may bind one too weakly. That, or a missed form, would make the correlation energy U too low. So a hole was also relaxed in HSE06 directly, with the metals pushed back from one O near the defect, and the spin set there. It began from r²SCAN's lowest minimum, or from the form with no hole, and r²SCAN's starts may include its result. In \"HSE06, relaxed\", levels and comparisons between sites take the lower of the two forms, unless that hole went over 4.2 Å away. Where it's over 0.1 eV the lower, those comparisons leave out the other methods' values that involve this charge, as a film's means always do. They leave out those values in every method where HSE06's hole didn't stay at the defect, and r²SCAN's lies over 0.2 eV above one that spread or went elsewhere. A formation energy has the Fermi level at the same method's conduction edge and has Kumagai and Oba's correction for a charge's images. A level (q/q′) is the Fermi level at which those charges' lowest forms tie. Unless they say otherwise, levels are counted from the same method's conduction edge in the perfect cell, with its atoms at rest, so a positive one is in the band. The valence edge is that cell's highest filled level, and a level under it means that the holes would rather be in the band. Two charges' forms may lie at different places, and what is calculated from both then includes the energy of that move. The edges are from a 2×2×2 mesh through Γ. Electrons that spread over more than a quarter of the atoms are the band's, and give no value. Atoms' charges and spins, lengths and harmonic wavenumbers are r²SCAN's, the last with all but the defect's own atoms held. A free energy adds the ideal gases, those atoms' modes and an O₂'s spin states, less the chosen O's three modes for each O of the film that those atoms include or replace, and no other change in the film's vibrations or edges. To see whether the glass itself had relaxed, each of r²SCAN's forms was undone and relaxed, which can miss a gain. A form one hop away wasn't, and may include one. It's the end of a hop that was recorded, and others may end lower. In, Ga and Zn count as bonded to O, F or N within 2.65, 2.35 and 2.5 Å, and to Cl within 0.35 more. Two anions are bonded within 2.1 Å, or 2.3 with Cl. A metal's count of O leaves out an added O₂. Its bond to O is broken or made if it passes that length by 0.15 Å on both sides. Coordinates are in Å from the middle of the defect's anions, or from the O that has most of a lone hole, as are a form's distances to the chosen site and to other forms. The film's change leaves out any atom that is added or taken out, with its bonds.", "film's_making": "The film is modelled by 8 cubic, periodic and stoichiometric cells of 180 atoms, with no surface and no hydrogen of their own. A learned potential cooled each from a melt, at 10 K/ps from 1,900 to 700 K, at no pressure. r²SCAN relaxed the cells to zero pressure, though a cube keeps a shear stress of about 1 GPa, and aged them: it put a vacancy (neutral, and +2) or a proton at each O, or a hydride beside each metal atom, relaxed, undid that and relaxed again, and kept any form that was over 0.04 eV lower with no O–O or metal–metal bond. A wider search can still find lower ones. A sputtered or ALD film isn't made so, and its structure may differ.", "known_errors": "At 30 sites of ten such defects in three compositions, r²SCAN's search was repeated with up to twice the starts and other random shakes. Of their 55 forms, 51 kept their energy within 0.05 eV. The other four differed by 0.3 to 0.5 eV (20 to 35% of r²SCAN's mean gap), two each way, so a search can miss a lower form. In cells four times as large, relaxed again in r²SCAN at the lower cutoff and with no new search, 55 formation energies moved by 0.13 eV, and 39 levels by 0.12 (root mean squares; both about 9% of that gap). Those of charged added O, of two holes and of two trapped electrons moved by up to 0.5. One lone hole spread further there. At the same structures, 16 r²SCAN levels differed in VASP by 0.04 eV, and 47 formation energies by 0.08 (root mean squares; 3 and 6% of that gap). From each method's conduction edge, 27 two-electron levels of added O, and of N, F or Cl in an O's place, lay on average 0.60 eV higher in r²SCAN than in the RPA with G₀W₀'s edge, and 0.42 higher in HSE06 (20 and 14% of G₀W₀'s gap). DD-PBE0's and HISS's differed from the RPA's by 2 and 4% of it (root mean squares).", "lab_check": "No energy or level of this defect in an amorphous film was compared with a measurement, so those and their trends with composition are unchecked. We found no sound measured energy of a peroxide of In, Ga or Zn. In crystals, the enthalpies of making Li₂O₂, SrO₂ and BaO₂ from their metals' oxides and O₂ were compared with measured ones, at 298 K and with r²SCAN's harmonic modes. HSE06's were too high by 0.29 eV for each added O (a root mean square; 49% of their size), which misses our bar of 0.2 eV, DD-PBE0's by 49%, HISS's by 41% and r²SCAN's by 27%. HSE06's changes between metals were off by 17% of the measured changes, within our bar of 50%. In crystalline β-Ga₂O₃ a spin resonance is put down to a hole that traps itself on one O, though that is disputed. r²SCAN's search found none there, which is a miss. HSE06's direct relaxation was added after that, and so doesn't count, but traps one, with its level 0.14 eV (3% of the gap) over the valence edge. HSE06's gap of amorphous InGaZnO₄ is 21% under measured ones, and DD-PBE0's and HISS's are 8 to 9% over.", "cell": {"atoms": "In12 Ga60 O108", "side_Å": 12.97, "film's_density_g/cm³": 5.5}, "site": "cell 1, site 160, an O that was chosen for having the largest share of its cell's highest filled level in r²SCAN", "that_O_in_the_perfect_film": {"its_metals_(and_how_many_O_each_has)": "Ga at 1.82 Å (5 O), Ga at 2.07 Å (6 O), In at 2.08 Å (5 O)", "Bader_charge_e": -1.29, "electron's_potential_energy_over_the_mean_at_O_eV": 0.74, "atoms_within_3.5_Å_of_it_xyz": "O 0.00 0.00 0.00; Ga 0.14 -0.86 -1.60; Ga 1.67 0.06 1.24; In -1.30 -0.62 1.50; O 1.72 -1.79 0.89; O 1.08 2.03 1.45; O 2.62 0.77 -0.34; O 0.41 -0.16 2.81; Ga 1.64 2.32 -0.33; O 0.34 2.59 -1.59; O -1.68 -0.97 -2.39; O -2.22 -2.11 0.39; O 0.77 0.39 -3.00; O -1.93 1.27 2.11; O 0.01 -2.82 -1.37; O 2.08 -1.65 -1.97"}, "cell's_gap_eV": {"r²SCAN": 2.09, "HSE06": 3.2, "DD-PBE0": 4.38, "HISS": 4.18, "HSE06, relaxed": 3.23}, "calculated_static_permittivity_in_the_correction": 11.8, "charges": [{"charge": "+2", "starting_structures": "50, of which 6 shared their charge with a band, or had no bond to hold it", "it_is": "a peroxide ion", "bonds": ["O–O at 1.496 Å"], "its_anions": [{"atom": "O", "its_metals_(and_how_many_O_each_has)": "Ga at 1.98 Å (6 O), Ga at 2.06 Å (5 O)", "Bader_charge_e": -0.72}, {"atom": "O", "its_metals_(and_how_many_O_each_has)": "Ga at 1.95 Å (5 O), In at 2.23 Å (5 O), Ga at 2.29 Å (6 O)", "Bader_charge_e": -0.71}], "from_the_chosen_site_Å": 1.45, "film's_change": {"furthest_move": "O by 0.77 Å", "move_over_0.5_Å": "1 O", "bonds_broken": "1 Ga–O"}, "atoms_within_3.5_Å_xyz": "O 0.57 -0.38 0.30; O -0.57 0.38 -0.30; Ga 0.98 1.40 1.05; Ga -0.68 0.04 -2.22; In -2.16 0.34 1.26; Ga 2.05 -1.25 -0.84; O -0.40 0.97 2.43; O 1.75 1.93 -0.65; O -0.77 -1.89 -1.77; O 1.23 -0.54 -2.40; Ga 0.54 -2.32 1.64; O -1.24 -2.57 1.21; O 0.05 3.06 0.94; Ga -2.02 -2.45 -0.50; O -3.07 -1.01 -0.02; O 2.03 -2.52 0.62; O 3.40 -0.11 -0.16", "its_own_atoms'_wavenumbers_cm⁻¹": [851, 566, 444, 383, 313, 248], "formation_energy_eV": {"r²SCAN": 4.23, "HSE06": 4.67, "DD-PBE0": 5.68, "HISS": 5.59, "HSE06, relaxed": 4.72}, "of_which_the_images'_correction_in_r²SCAN_eV": 0.48}, {"charge": "+1", "starting_structures": "11, of which 2 trapped their charge on other atoms", "atoms_with_at_least_0.1_of_the_hole's_spin": [{"atom": "O", "its_metals_(and_how_many_O_each_has)": "Ga at 1.87 Å (5 O), Ga at 2.13 Å (6 O), In at 2.15 Å (5 O)", "Bader_charge_e": -0.99, "spin": 0.5}, {"atom": "O", "its_metals_(and_how_many_O_each_has)": "Ga at 1.91 Å (6 O), Ga at 1.92 Å (5 O), Ga at 2.00 Å (5 O)", "Bader_charge_e": -1.09, "spin": 0.38, "from_the_first_Å": 2.24}], "from_the_chosen_site_Å": 0.28, "film's_change": {"furthest_move": "O by 0.28 Å"}, "atoms_within_3.5_Å_xyz": "O 0.00 0.00 0.00; Ga 0.04 -0.68 -1.74; Ga 1.65 0.40 1.28; In -1.40 -0.45 1.56; O 1.51 -1.44 0.81; O 2.52 1.05 -0.35; O 0.33 0.11 2.79; O 0.96 2.27 1.40; O -0.07 -2.62 -1.39; O -2.33 -1.85 0.35; Ga 1.56 2.62 -0.36; O -1.78 -0.76 -2.42; O 1.97 -1.37 -2.01; O -1.98 1.49 1.97; O 0.19 2.76 -1.56; O 0.66 0.63 -3.04", "formation_energy_eV": {"r²SCAN": 2.0, "HSE06": 2.43, "DD-PBE0": 2.96, "HISS": 2.99, "HSE06, relaxed": 2.45}, "of_which_the_images'_correction_in_r²SCAN_eV": 0.12, "the_hole_as_it_relaxed_in_HSE06_directly,_with_that_method's_lengths_and_spins": {"atoms_with_at_least_0.1_of_the_hole's_spin": [{"atom": "O", "its_metals_(and_how_many_O_each_has)": "Ga at 1.87 Å (5 O), In at 2.15 Å (5 O), Ga at 2.16 Å (6 O)", "spin": 0.57}, {"atom": "O", "its_metals_(and_how_many_O_each_has)": "Ga at 1.90 Å (6 O), Ga at 1.91 Å (5 O), Ga at 2.01 Å (5 O)", "spin": 0.35, "from_the_first_Å": 2.2}], "from_the_chosen_site_Å": 0.3, "from_the_other_charges'_forms_Å": {"+2": 1.2}, "film's_change": {"furthest_move": "O by 0.30 Å"}, "formation_energy_eV": {"HSE06, relaxed": 2.45}}}], "between_the_charges'_forms_in_r²SCAN_Å": {"+2 and +1": 1.2}, "levels_from_the_conduction_edge_eV": {"(+2/0)": {"r²SCAN": -2.12, "HSE06": -2.33, "DD-PBE0": -2.84, "HISS": -2.79, "HSE06, relaxed": -2.36}, "(+2/+1)": {"r²SCAN": -2.24, "HSE06": -2.24, "DD-PBE0": -2.72, "HISS": -2.6, "HSE06, relaxed": -2.27}, "(+1/0)": {"r²SCAN": -2.0, "HSE06": -2.43, "DD-PBE0": -2.96, "HISS": -2.99, "HSE06, relaxed": -2.45}}, "those_levels_over_the_valence_edge_eV": {"(+2/0)": {"r²SCAN": -0.03, "HSE06": 0.86, "DD-PBE0": 1.54, "HISS": 1.39, "HSE06, relaxed": 0.87}, "(+2/+1)": {"r²SCAN": -0.15, "HSE06": 0.95, "DD-PBE0": 1.66, "HISS": 1.58, "HSE06, relaxed": 0.96}, "(+1/0)": {"r²SCAN": 0.09, "HSE06": 0.77, "DD-PBE0": 1.42, "HISS": 1.19, "HSE06, relaxed": 0.78}}, "correlation_energy_U,_the_second_electron's_level_less_the_first's_eV": {"r²SCAN": 0.24, "HSE06": -0.18, "DD-PBE0": -0.24, "HISS": -0.39, "HSE06, relaxed": -0.18}, "notes": ["At charge +1, r²SCAN's search also reached a form that is 0.23 eV lower, but isn't counted, as it traps its charge on other atoms.", "In r²SCAN the level (+2/0) is under the valence edge, so that charge's holes would rather be in the band.", "In r²SCAN the level (+2/+1) is under the valence edge, so that charge's holes would rather be in the band."], "note_on_the_runs": "A run of rough relaxations has up to four, with the time of all and the steps of the longest.", "run_times": ["rough r²SCAN relaxations of a search, in our DFT code, 26 runs (180 atoms): 81 to 1,051 s each on 4 vCPUs (AMD EPYC, Intel Xeon).", "relaxations with a learned potential, and not DFT (180 atoms): 7 s on one shared H100.", "r²SCAN relaxation and single point, in our DFT code, 2 runs (180 atoms): 329 to 433 s each on 8 vCPUs (AMD EPYC).", "single points in HSE06, DD-PBE0, HISS, with the search for lower states, in our DFT code, 2 runs (180 atoms): 43 to 127 s each on one H100.", "HSE06 relaxation and single point, in our DFT code, 3 runs (180 atoms): 22 to 75 s each on one H100.", "r²SCAN force constants by finite differences, in our DFT code, 2 runs (180 atoms): 261 to 1,036 s each on 8 vCPUs (AMD EPYC, Intel Xeon).", "r²SCAN relaxation and single point, in our DFT code (180 atoms): 11 s on one H200.", "rough r²SCAN relaxations of a search, in our DFT code (180 atoms): 7 s on one H200.", "single points in HSE06, DD-PBE0, HISS, with the search for lower states, in our DFT code (180 atoms): 41 s on one H200.", "HSE06 relaxation and single point, in our DFT code (180 atoms): 24 s on one H200.", "single points in r²SCAN, HSE06, DD-PBE0, HISS, with the search for lower states, in our DFT code (180 atoms): 135 s on one H200.", "single points in HSE06, with the search for lower states, in our DFT code (180 atoms): 35 s on one H200."]}